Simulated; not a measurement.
{"title": "HCl breaking the Si–Si back bond of (*Si)₂(*SiH)SiF, on Si(100)-(2×1), with one H on each dimer atom", "sort": "cleavage of a back bond", "process": "chemical etching, by neutral molecules or atoms in a vacuum, with no ions, light or solvent", "equation": "(*Si)₂(*SiH)SiF + HCl(g) → (*Si)(*SiH)SiClF + *SiH", "notation": "A star marks an atom that is bound to the rest of the solid, a dot a dangling bond, and (g) one molecule or atom in the gas.", "surface": "Si(100)-(2×1), with one H on each dimer atom. On the reacting Si atom, F took the place of H.", "molecules": ["HCl, hydrogen chloride"], "series": [{"series": "A molecule breaks one of a surface atom's bonds (the proton's relay: none; the surface: Si(100)-(2×1), with one H on each dimer atom; the site: 1; the bond: to *Si (a back bond); the atom's end groups: F; the atom's bonds to the solid: 3)", "what_changes": "the etchant", "here": "HCl"}, {"series": "A molecule breaks one of a surface atom's bonds (the etchant: HCl; the proton's relay: none; the surface: Si(100)-(2×1), with one H on each dimer atom; the site: 1; the atom's end groups: F; the atom's bonds to the solid: 3; the kind of bond: one to the solid)", "what_changes": "the bond", "here": "to *Si (a back bond)"}, {"series": "A molecule breaks one of a surface atom's bonds (the etchant: HCl; the proton's relay: none; the surface: Si(100)-(2×1), with one H on each dimer atom; the site: 1; the bond: to *Si (a back bond); the atom's bonds to the solid: 3)", "what_changes": "the atom's end groups", "here": "F"}, {"series": "A molecule breaks one of a surface atom's bonds (the etchant: HCl; the proton's relay: none; the atom's end groups: F; the atom's bonds to the solid: 3; the kind of bond: one to the solid)", "what_changes": "the surface and its site, and where an atom has unlike bonds the one that breaks", "here": "Si(100)-(2×1), with one H on each dimer atom; site 1; (*Si)₂(*SiH)SiF; bond to *Si (a back bond)"}, {"series": "A molecule breaks one of a surface atom's bonds (the etchant: HCl; the proton's relay: none; the surface: Si(100)-(2×1), with one H on each dimer atom; the site: 1; the atom's end groups at first: F; the kind of bond: one to the solid; the earlier steps' gas: HF)", "what_changes": "the number of earlier steps on that atom, and where an atom has unlike bonds the one that breaks", "here": "0, (*Si)₂(*SiH)SiF, bond to *Si (a back bond)"}], "method": {"slab": "The slab was cut from the bulk crystal, with 7 atomic layers and an H-capped back. The lowest 2 layers and their H are held. For this record DFT relaxed all but the 32 held atoms of the slab's 80 (Si₅₆H₂₃F), in a periodic cell of 10.87 by 10.87 Å at 90° (1.18 nm²) that is 25 Å high.", "dft": "Plane-wave PAW DFT, with a cutoff of 570 eV (around which the plane waves fade out), a 2×2 mesh of k-points shifted from Γ by 0.5 and 0.5 of a step, Gaussian smearing of 0.01 eV and a dipole correction. Each gas is one molecule in a box, at the same cutoff. Structures were converged on r²SCAN+rVV10's own forces, to 0.03 eV/Å unless a doubt says otherwise, by our optimiser, in which a learned potential only chooses the next point. Each energy is then a single point with a search for lower electronic states, magnetic ones included. The values in HSE06-D3(BJ), rev-vdW-DF2, RPBE and ωB97M-V are such single points on r²SCAN+rVV10's structures, and not those methods' own minima or saddles. RPBE has no dispersion term, so can put a state that dispersion binds, as it does a large adsorbed molecule, far too high.", "search": "Paths were searched with the potential PET-MAD (PET-MAD-S 1.6, learned from r²SCAN without spin), with D3(BJ) added. From 2 choices of reacting atoms it relaxed 96 poses with the bonds half made, tried to climb from 2 of them to saddles, and drove the bonds from 26 other starts, and found 5 paths, repeats included. 2 of the lowest paths were then tried in DFT. The record gives one that runs downhill from the gas if there is one, and otherwise the lowest, preferring those without side reactions. Each saddle has a negative curvature in DFT, and was followed down on both sides. A lower path, or another reaction altogether, may exist. Any barrier between the gas and the path's start wasn't searched for in DFT. Beside those counts, a second search from 22 new starts, with another learned potential, offered DFT one further path. The lowest product was also sought by a second search, from new starts.", "clusters": "A value “on a cluster” is the slab's in ωB97M-V, plus the named method's less ωB97M-V's on H16ClFSi9, which is cut from each structure around the reacting atoms, with H on its 12 cut bonds. A gas is its own cluster. Those runs are the DFT code's, all-electron and scalar-relativistic, with the functionals in x2c-TZVPPall with added diffuse functions, and with no counterpoise correction. CCSD(T) is on restricted Hartree–Fock orbitals, with a frozen core and frozen natural orbitals, in x2c-TZVPPall, and MP2 adds the step to x2c-QZVPPall with diffuse functions, without extrapolating. Whatever the cluster leaves out, such as most of a molecule's binding by dispersion, stays the hybrid's. As a test of the cut, the change from r²SCAN+rVV10 to ωB97M-V in the barrier differs by 0.04 eV between cluster and slab, or 3% of that value.", "zero_point_terms": "They are harmonic, from the vibrations of 12 atoms at and around the reacting bonds, with all the others held.", "warnings": "The optimiser's points go through the program's interface for dynamics, which can warn of a trajectory's energy whenever the search jumps to an unrelated structure. A real change of electronic state at a given structure shows against its single point, and is then listed as a doubt."}, "known_errors": ["Where 17 saddles from the same search were set against experiments, mostly for small molecules on silicon and metals, r²SCAN+rVV10's energy from the gas was off by 0.38 eV on average (70% of their mean size), and too low in 16. Against seven measured activation energies of eliminations from silanes, halodisilanes and germanes in the gas, r²SCAN+rVV10 with zero-point terms was off by 0.18 eV on average (8%), and missed our mark on the changes between like reactions (0.28 eV off, or about 100% of their mean size). On those molecules ωB97M-V (7%) and CCSD(T) (5%) met our marks. The highest step of one atom's removal didn't predict the measured activation energies of eight whole etches of Si and SiO₂, and missed our mark. Three of those, all by halogens or their atoms, had a stage for which no path to a stable product was found, and the other five were off by 0.8 eV on average (about 80%).", "In a random 44 steps with a whole barrier, a harder search from another seed moved that by a mean 0.04 eV (3%), and lowered no highest saddle by over 0.05 eV, but in two it found only a barrier 0.3 or 0.5 eV (5 or 48%) higher. Of eight with a partial or stray path, it lowered one by 1.05 eV (75% of those barriers' mean). Of 11 with no barrier, it gave a saddle in one. ", "Energies are electronic ones, extrapolated to no smearing, with no zero-point, thermal or entropy terms and no spin–orbit coupling. They hold for this slab and coverage, and the slab's size wasn't varied for this case."], "doubts": ["This is the flat monohydride, whereas a wafer that was last cleaned in HF is rougher and richer in H."], "reacting_bonds": {"mechanism_searched": "The reacting Si atom gains Cl, and the Si atom from which it parts gains H.", "site_and_mechanism": "directly", "bonds_to_form": ["Si49–Cl81", "Si41–H82"], "bonds_to_break": ["Cl81–H82", "Si49–Si41"]}, "outcome": "One saddle was found on the path.", "values": [{"quantity": "barrier", "definition": "The energy of the saddle less that of the path's start.", "eV": {"r²SCAN+rVV10": 1.32, "CCSD(T) on a cluster": 1.61, "HSE06-D3(BJ)": 1.44, "rev-vdW-DF2": 1.25, "RPBE": 1.57, "ωB97M-V": 1.53}, "agreement": "The slab's 4 methods with dispersion span 0.28 eV, or 21% of r²SCAN+rVV10's value.", "zero_point_term_to_add_eV": {"r²SCAN+rVV10": -0.07}}, {"quantity": "saddle's energy from the gas", "definition": "The energy of the saddle less that of the reactants apart. It's negative where the saddle lies below the gas's level.", "eV": {"r²SCAN+rVV10": 1.06, "CCSD(T) on a cluster": 1.33, "HSE06-D3(BJ)": 1.14, "rev-vdW-DF2": 1.0, "RPBE": 1.67, "ωB97M-V": 1.24}, "agreement": "The slab's 4 methods with dispersion agree on the sign, and span 0.24 eV, or 23% of r²SCAN+rVV10's value. RPBE, without dispersion, has the same sign as r²SCAN+rVV10.", "zero_point_term_to_add_eV": {"r²SCAN+rVV10": -0.03}}, {"quantity": "reverse barrier", "definition": "The energy of the saddle less that of the path's end.", "eV": {"r²SCAN+rVV10": 1.51, "CCSD(T) on a cluster": 1.72, "HSE06-D3(BJ)": 1.51, "rev-vdW-DF2": 1.39, "RPBE": 1.57, "ωB97M-V": 1.75}, "agreement": "The slab's 4 methods with dispersion span 0.36 eV, or 24% of r²SCAN+rVV10's value.", "zero_point_term_to_add_eV": {"r²SCAN+rVV10": -0.08}}, {"quantity": "largest rise", "definition": "Each method's own largest rise from one state to a later one, between the reactants and the products, among the states that it calculated. In r²SCAN+rVV10 it's from the path's start to the saddle.", "eV": {"r²SCAN+rVV10": 1.32, "CCSD(T) on a cluster": 1.61, "HSE06-D3(BJ)": 1.44, "rev-vdW-DF2": 1.25, "RPBE": 1.67, "ωB97M-V": 1.53}, "agreement": "The slab's 4 methods with dispersion span 0.28 eV, or 21% of r²SCAN+rVV10's value.", "zero_point_term_to_add_eV": {"r²SCAN+rVV10": -0.07}}, {"quantity": "adsorption energy", "definition": "The energy of the path's start less that of the reactants apart. It's negative where the gas binds, before it reacts. Only places near the reacting sites were searched.", "eV": {"r²SCAN+rVV10": -0.26, "CCSD(T) on a cluster": -0.28, "HSE06-D3(BJ)": -0.3, "rev-vdW-DF2": -0.25, "RPBE": 0.1, "ωB97M-V": -0.29}, "agreement": "The slab's 4 methods with dispersion agree on the sign, and span 0.05 eV, or 19% of r²SCAN+rVV10's value. RPBE, without dispersion, has the opposite sign to r²SCAN+rVV10.", "zero_point_term_to_add_eV": {"r²SCAN+rVV10": 0.05}}, {"quantity": "reaction energy", "definition": "The energy of the path's end less that of the reactants apart. It's negative where the step releases energy. The product is the minimum in which this path ends, and may not be the lowest.", "eV": {"r²SCAN+rVV10": -0.46, "CCSD(T) on a cluster": -0.39, "HSE06-D3(BJ)": -0.38, "rev-vdW-DF2": -0.39, "RPBE": 0.1, "ωB97M-V": -0.51}, "agreement": "The slab's 4 methods with dispersion agree on the sign, and span 0.13 eV, or 28% of r²SCAN+rVV10's value. RPBE, without dispersion, has the opposite sign to r²SCAN+rVV10.", "zero_point_term_to_add_eV": {"r²SCAN+rVV10": 0.06}}], "rate_constants": {"about": "log₁₀ of rates in s⁻¹ over one saddle at one site, by harmonic transition-state theory. Each takes its method's energies, and r²SCAN+rVV10's quantum vibrations of the atoms that the zero-point terms cover, with those under 50 cm⁻¹ raised to that. The spread is that of the methods with dispersion. It isn't the whole error, since tunnelling, other paths, anharmonic motion and the other atoms' entropy are left out. None is given where a barrier is too low for the theory, or from a molecule that the method binds by under 3kT. They haven't been checked against measurements, and aren't rates of growth or etching.", "tables": [{"of": "From the gas over the saddle. It's for a free site and an ideal gas at 1 Torr, and holds while adsorbed molecules mostly desorb again. None is given where they would mostly fill the site.", "rates": [{"celsius": 25, "log10_per_second": {"r²SCAN+rVV10": -14.4, "CCSD(T) on a cluster": -19.1, "HSE06-D3(BJ)": -15.8, "rev-vdW-DF2": -13.4, "RPBE": -24.8, "ωB97M-V": -17.5}, "spread_in_decades": 5.7}, {"celsius": 250, "log10_per_second": {"r²SCAN+rVV10": -6.9, "CCSD(T) on a cluster": -9.6, "HSE06-D3(BJ)": -7.7, "rev-vdW-DF2": -6.3, "RPBE": -12.8, "ωB97M-V": -8.7}, "spread_in_decades": 3.3}, {"celsius": 600, "log10_per_second": {"r²SCAN+rVV10": -2.8, "CCSD(T) on a cluster": -4.4, "HSE06-D3(BJ)": -3.2, "rev-vdW-DF2": -2.4, "RPBE": -6.3, "ωB97M-V": -3.8}, "spread_in_decades": 2.0}]}, {"of": "From the path's start over the saddle. The molecule can desorb instead, so this doesn't rank gases by how readily they react.", "rates": [{"celsius": 25, "log10_per_second": {"r²SCAN+rVV10": -8.8, "CCSD(T) on a cluster": -13.7, "HSE06-D3(BJ)": -10.8, "rev-vdW-DF2": -7.6, "RPBE": null, "ωB97M-V": -12.4}, "spread_in_decades": 6.1}, {"celsius": 250, "log10_per_second": {"r²SCAN+rVV10": 0.2, "CCSD(T) on a cluster": -2.5, "HSE06-D3(BJ)": -0.9, "rev-vdW-DF2": 0.9, "RPBE": null, "ωB97M-V": -1.8}, "spread_in_decades": 3.4}, {"celsius": 600, "log10_per_second": {"r²SCAN+rVV10": null, "CCSD(T) on a cluster": 3.4, "HSE06-D3(BJ)": 4.4, "rev-vdW-DF2": null, "RPBE": null, "ωB97M-V": 3.9}}]}, {"of": "Backwards from the path's end over the saddle.", "rates": [{"celsius": 25, "log10_per_second": {"r²SCAN+rVV10": -11.3, "CCSD(T) on a cluster": -14.8, "HSE06-D3(BJ)": -11.3, "rev-vdW-DF2": -9.2, "RPBE": -12.3, "ωB97M-V": -15.4}, "spread_in_decades": 6.2}, {"celsius": 250, "log10_per_second": {"r²SCAN+rVV10": -0.7, "CCSD(T) on a cluster": -2.7, "HSE06-D3(BJ)": -0.7, "rev-vdW-DF2": 0.5, "RPBE": -1.2, "ωB97M-V": -3.0}, "spread_in_decades": 3.5}, {"celsius": 600, "log10_per_second": {"r²SCAN+rVV10": 5.0, "CCSD(T) on a cluster": 3.8, "HSE06-D3(BJ)": 5.0, "rev-vdW-DF2": 5.7, "RPBE": 4.6, "ωB97M-V": 3.6}, "spread_in_decades": 2.1}]}]}, "notes": ["A separate search over sites and conformers found no product of this equation alone that lies more than 0.05 eV below this path's."], "states": {"about": "All of these are r²SCAN+rVV10's, unless a key names another method. An atom's number is its place in the cell, and a bonded neighbour is any atom within about 1.3 times the sum of the covalent radii, which at a saddle can be a mere contact. Energies count from the surface before the step, with any arriving gas far away. An imaginary wavenumber is from DFT's curvature along a direction that the optimiser's model gave, so its size is a lower limit. Stiff vibrations are the harmonic ones above 1300 cm⁻¹, of the atoms around the reacting bonds alone. Bader's charges are left out where their basins were doubtful, and on a slab with covalent bonds between like atoms, where their signs can mislead. Löwdin's are on another scale, and are too positive by the electrons that their orbitals miss, as their mean shows. A slab's gap and edges are those of the whole thin slab at its k-points, surface states and underside included, so they aren't the material's own. Those points omit Γ, so they can overstate even the slab's gap, and serve only to compare states. Where a molecule has no bound empty level, its LUMO is a state of its box. The dipole is the whole cell's, and is positive where its positive end is on top.", "in_order": [{"state": "the surface before the step", "is": "a minimum", "lengths_Å": {"Si49–Si41": 2.35}, "stiff_vibrations_per_cm": [2159, 2166], "bonded_neighbours_Å": {"Si41": "Si37 2.35, Si49 2.35, Si50 2.36, Si34 2.38", "Si49": "F80 1.61, Si48 2.35, Si41 2.35, Si52 2.41"}, "loewdin_charges_e": {"Si41": -0.02, "Si49": 0.7, "mean of all atoms": 0.04}, "gap_eV": {"r²SCAN+rVV10": 1.65, "HSE06-D3(BJ)": 2.08}, "band_edges_from_the_vacuum_eV": {"r²SCAN+rVV10": {"highest_filled": -5.43, "lowest_empty": -3.78}, "HSE06-D3(BJ)": {"highest_filled": -5.68, "lowest_empty": -3.6}}, "dipole_e_Å": -0.09}, {"state": "the arriving gas", "is": "a molecule of HCl", "lengths_Å": {"Cl81–H82": 1.28}, "stiff_vibrations_per_cm": [2973], "bonded_neighbours_Å": {"Cl81": "H82 1.28", "H82": "Cl81 1.28"}, "loewdin_charges_e": {"Cl81": -0.19, "H82": 0.28, "mean of all atoms": 0.05}, "homo_lumo_gap_eV": {"r²SCAN+rVV10": 7.77, "HSE06-D3(BJ)": 8.29}}, {"state": "the path's start", "is": "a minimum", "energy_eV": -0.26, "lengths_Å": {"Si49–Cl81": 4.15, "Si41–H82": 3.67, "Cl81–H82": 1.29, "Si49–Si41": 2.36}, "stiff_vibrations_per_cm": [2160, 2189, 2817], "bonded_neighbours_Å": {"Si41": "Si49 2.36, Si50 2.36, Si37 2.36, Si34 2.38", "Si49": "F80 1.64, Si48 2.35, Si41 2.36, Si52 2.41", "Cl81": "H82 1.29", "H82": "Cl81 1.29"}, "loewdin_charges_e": {"Si41": -0.02, "Si49": 0.66, "Cl81": -0.21, "H82": 0.27, "mean of all atoms": 0.04}, "gap_eV": {"r²SCAN+rVV10": 1.64, "HSE06-D3(BJ)": 2.08}, "dipole_e_Å": -0.13}, {"state": "the saddle", "is": "a saddle", "energy_eV": 1.06, "lengths_Å": {"Si49–Cl81": 2.83, "Si41–H82": 1.7, "Cl81–H82": 1.83, "Si49–Si41": 2.73}, "angles_deg": {"H82–Cl81–Si49": 36, "Si41–Si49–Cl81": 75, "Cl81–H82–Si41": 148, "Si49–Si41–H82": 37}, "imaginary_wavenumber_per_cm": 433, "stiff_vibrations_per_cm": [1385, 2170, 2178], "bonded_neighbours_Å": {"Si41": "H82 1.70, Si50 2.35, Si37 2.35, Si34 2.39, Si49 2.73", "Si49": "F80 1.60, H82 1.72, Si48 2.34, Si52 2.39, Si41 2.73", "Cl81": "none", "H82": "Si41 1.70, Si49 1.72"}, "loewdin_charges_e": {"Si41": 0.13, "Si49": 0.84, "Cl81": -0.44, "H82": 0.06, "mean of all atoms": 0.04}, "gap_eV": {"r²SCAN+rVV10": 1.68, "HSE06-D3(BJ)": 2.11}, "dipole_e_Å": -0.3}, {"state": "the path's end", "is": "a minimum", "energy_eV": -0.46, "lengths_Å": {"Si49–Cl81": 2.07, "Si41–H82": 1.49, "Cl81–H82": 2.63, "Si49–Si41": 3.55}, "stiff_vibrations_per_cm": [2118, 2158, 2180], "bonded_neighbours_Å": {"Si41": "H82 1.49, Si37 2.33, Si50 2.35, Si34 2.35", "Si49": "F80 1.62, Cl81 2.07, Si52 2.39, Si48 2.41", "Cl81": "Si49 2.07", "H82": "Si41 1.49"}, "loewdin_charges_e": {"Si41": 0.16, "Si49": 0.91, "Cl81": -0.23, "H82": -0.1, "mean of all atoms": 0.04}, "gap_eV": {"r²SCAN+rVV10": 1.77, "HSE06-D3(BJ)": 2.2}, "dipole_e_Å": -0.19}]}, "structures": {"about": "Positions in Å of the reacting groups and the atoms that hold them, with the vacuum along +z. The minima and saddles are r²SCAN+rVV10's. The slab is periodic in its plane, so two bonded atoms may be printed a cell apart.", "the path's start": "Si34 2.72 8.16 12.50; Si37 5.43 5.43 12.24; Si41 4.16 6.74 13.74; Si48 1.42 4.00 13.71; Si49 3.24 4.90 14.89; Si50 5.97 7.64 14.95; Si52 4.95 3.20 14.93; F80 2.82 5.26 16.43; Cl81 2.74 8.28 17.24; H82 2.74 7.00 17.12", "the saddle": "Si34 2.70 8.18 12.50; Si37 5.43 5.38 12.24; Si41 4.23 6.78 13.69; Si48 1.43 3.98 13.72; Si49 3.22 4.65 15.07; Si50 5.99 7.67 14.97; Si52 5.06 3.13 14.89; F80 3.07 4.57 16.66; Cl81 1.56 6.83 15.79; H82 3.07 6.35 14.86", "the path's end": "Si34 2.71 8.21 12.41; Si37 5.44 5.43 12.20; Si41 4.19 6.82 13.58; Si48 1.41 3.94 13.87; Si49 3.02 4.19 15.64; Si50 5.92 7.64 14.94; Si52 5.05 3.09 15.01; F80 2.56 3.06 16.71; Cl81 3.01 5.85 16.88; H82 3.29 5.86 14.27"}, "run_times": ["r²SCAN+rVV10 relaxation, with the learned potential PET-MAD choosing the steps, 6 runs (80 to 82 atoms): 25 to 97 s each on 16 vCPUs (AMD EPYC, Intel Xeon).", "r²SCAN+rVV10 single point, with a search for lower electronic states, 9 runs (80 to 82 atoms): 44 to 136 s each on 16 vCPUs (AMD EPYC, Intel Xeon).", "search for the step's paths with the learned potential PET-MAD and D3(BJ) (82 atoms): 3,790 s on 16 vCPUs (AMD EPYC).", "starts for a second search with the learned potential PET-MAD and D3(BJ) (82 atoms): 265 s on 8 vCPUs (AMD EPYC).", "searches for saddles and their ends with a learned potential, and not DFT (82 atoms): 18 s on one shared H100.", "single points on a second search's paths with the learned potential PET-MAD and D3(BJ) (82 atoms): 34 s on 4 vCPUs (AMD EPYC).", "r²SCAN+rVV10 relaxation of a molecule in the DFT code, with the learned potential PET-MAD choosing the steps (2 atoms): 14 s on 8 vCPUs (AMD EPYC).", "r²SCAN+rVV10 single point of a molecule in the DFT code, with a search for lower electronic states (2 atoms): 14 s on 8 vCPUs (AMD EPYC).", "r²SCAN+rVV10 search for saddles and their ends in the DFT code, with the learned potential PET-MAD choosing the steps (82 atoms): 513 s on 16 vCPUs (Intel Xeon).", "search for the lowest product with the learned potential PET-MAD and D3(BJ) (82 atoms): 127 s on 16 vCPUs (AMD EPYC).", "first guesses at the step's saddles with the learned potential PET-MAD and D3(BJ) (82 atoms): 218 s on 16 vCPUs (AMD EPYC).", "relaxations with a learned potential, and not DFT (82 atoms): 48 s on one shared H100.", "checks of the proposed structures with the learned potential PET-MAD and D3(BJ) (82 atoms): 17 s on 8 vCPUs (AMD EPYC).", "rev-vdW-DF2 single point of a molecule in the DFT code, with a search for lower electronic states (2 atoms): 11 s on 8 vCPUs (AMD EPYC).", "RPBE single point of a molecule in the DFT code, with a search for lower electronic states (2 atoms): 6 s on 8 vCPUs (AMD EPYC).", "HSE06-D3(BJ) single point of a molecule in the DFT code, with a search for lower electronic states (2 atoms): 11 s on 8 vCPUs (AMD EPYC).", "ωB97M-V single point of a molecule in the DFT code, with a search for lower electronic states (2 atoms): 27 s on 8 vCPUs (AMD EPYC).", "rev-vdW-DF2 single point, with a search for lower electronic states (80 atoms): 32 s on 16 vCPUs (AMD EPYC).", "RPBE single point, with a search for lower electronic states (80 atoms): 26 s on 16 vCPUs (AMD EPYC).", "HSE06-D3(BJ) single point, with a search for lower electronic states (80 atoms): 17 s on one H200.", "ωB97M-V single point, with a search for lower electronic states (80 atoms): 32 s on one H200.", "rev-vdW-DF2 single points on 3 structures in the DFT code, with a search for lower electronic states (82 atoms): 186 s on 16 vCPUs (AMD EPYC).", "RPBE single points on 3 structures in the DFT code, with a search for lower electronic states (82 atoms): 148 s on 16 vCPUs (AMD EPYC).", "HSE06-D3(BJ) single points on 3 structures in the DFT code, with a search for lower electronic states (82 atoms): 38 s on one H200.", "ωB97M-V single points on 3 structures in the DFT code, with a search for lower electronic states (82 atoms): 105 s on one H200.", "r²SCAN+rVV10 force constants by finite differences in the DFT code, 4 runs (80 to 82 atoms): 608 to 1,742 s each on 16 vCPUs (AMD EPYC, Intel Xeon).", "r²SCAN+rVV10 force constants by finite differences in the DFT code (2 atoms): 23 s on 8 vCPUs (AMD EPYC).", "single points of a molecule or a capped cluster in HSE06-D3(BJ), ωB97M-V, r²SCAN+rVV10, in a triple-zeta basis, in the DFT code, 5 runs (2 to 27 atoms): 3 to 103 s each on 8 vCPUs (AMD EPYC, Intel Xeon).", "CCSD(T) of a molecule or a capped cluster in a triple-zeta basis, with MP2 in a quadruple-zeta one, in the DFT code, 4 runs (25 to 27 atoms): 143 to 264 s each on 32 vCPUs (AMD EPYC).", "CCSD(T) of a molecule or a capped cluster in a triple-zeta basis, with MP2 in a quadruple-zeta one, in the DFT code (2 atoms): 3 s on 8 vCPUs (AMD EPYC)."]}